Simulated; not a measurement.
{"title": "Sn dissolved in Ta₂C", "series": ["Guests in Ta₂C, between the sites", "Guests in Ta₂C, on the C site", "Guests in Ta₂C, on the Ta site", "Sn in conducting carbides, between the sites", "Sn in conducting carbides, on a metal's site", "Sn in conducting carbides, on a non-metal's site"], "method": "Plane-wave PAW DFT in our DFT code, in a neutral periodic cell of the ideal crystal, of fixed size, at 0 K, with no zero-point energy or spin–orbit coupling. The learned potentials PET-MAD-S 1.6 and PET-OMat-S 1.0 proposed starting structures, and give none of the values. r²SCAN relaxed them with quicker settings: a 2×2×2 k-mesh, a smearing of 0.2 eV, coarser grids, larger cores for a host's late metals, and plane waves that fade out around 390 eV. r²SCAN's energies are single points at those structures, on a 6×6×6 mesh (interpolated from a coarser one) with that cutoff at 390 eV and a search for lower electronic and magnetic states, and are extrapolated from a smearing of 0.1 eV to none. PBEsol, RPBE and optB86b-vdW gave single points on the coarse mesh, with spin only where r²SCAN has moments and with those structures stretched to each one's own lattice, and take r²SCAN's correction for the mesh. Tantalum has 13 valence electrons.", "definitions": "A solution energy is that of putting one guest atom in the crystal, and is positive where that costs energy. The guest comes from white (β) Sn. A removed host atom goes to a reservoir at either of two limits. Each is where the host meets that pure element (body-centred cubic Ta; diamond) or, if that comes first, where the other element's vacancies cost nothing. Each method has its own limits, which are named as in r²SCAN. These are outer bounds, which ignore antisites, the host's other compounds and any that the guest would form. A relaxation volume is by how much the defect would swell the crystal at a fixed shape (which the bulk modulus also assumes), from the cell's pressure. The strain energy is roughly what that swelling would take off the solution energy, and hasn't been taken off. A route's highest saddle includes the making of any vacancy, and so is its activation energy in equilibrium, along its easiest direction. Routes and sites that aren't listed aren't compared, and may be lower.", "known_errors": "These solution energies haven't been checked against measurements. Interstitials' barriers in compounds haven't been checked against measurements. In compounds, activation energies were on average 51% off the measured ones, and 9 of 10 were too high. That misses our mark for the values. In tests, a final mesh 1.6 times as dense moved 9 solution energies by 0.03 eV on average (0.9% of their size, and 0.06 eV at most). Cells of twice the size moved 15 solution energies by 0.05 eV on average (1.4% of their size, and 0.19 eV at most). VASP in our DFT code's place moved 9 solution energies by 0.01 eV on average (0.3% of their size, and 0.03 eV at most).", "doubts": ["Some of these results are doubtful; see the notes after them."], "host": {"name": "Ta₂C", "structure": "anti-CdI₂ type", "space_group": "P-3m1 (164)", "r²SCAN lattice constants, Å": [3.11, 3.11, 4.942], "r²SCAN bulk modulus, GPa": 270, "supercell": "108 sites, at least 11.85 Å from their images", "formation energy, eV per atom": {"r²SCAN": -0.73, "PBEsol": -0.67, "RPBE": -0.66, "optB86b-vdW": -0.66}, "r²SCAN mean Bader charges, e": {"Ta": 1.0, "C": -2.01}, "r²SCAN chemical potentials, in eV from the pure elements'": {"Ta-rich": {"Ta": 0.0, "C": -2.19}, "C-rich": {"Ta": -1.1, "C": 0.0}}}, "sites": {"on the Ta site": {"solution energy, eV": {"against pure Ta": {"r²SCAN": 3.38, "PBEsol": 3.25, "RPBE": 3.37, "optB86b-vdW": 3.31}, "Ta-rich": {"r²SCAN": 3.38, "PBEsol": 3.25, "RPBE": 3.37, "optB86b-vdW": 3.31}, "C-rich": {"r²SCAN": 2.29, "PBEsol": 2.25, "RPBE": 2.38, "optB86b-vdW": 2.32}}, "agreement": "r²SCAN, PBEsol, RPBE and optB86b-vdW put its value against pure Ta from 3.25 to 3.38 eV, a spread of 4% of r²SCAN's value.", "in r²SCAN": {"guest's nearest atoms' distances, Å": {"C": [2.46, 2.46, 2.46], "Ta": [2.85, 2.85, 2.85, 3.1, 3.1, 3.1, 3.1, 3.1, 3.11]}, "guest's Bader charge, e": 0.14, "guest's Bader volume, Å³": 18.2, "guest's moment, μB": 0.0, "relaxation volume, Å³": 2.7, "those distances in the perfect crystal, Å": {"C": [2.19, 2.19, 2.19]}, "guest's distance from the site, Å": 0.32, "largest move of a host atom, Å": 0.08, "strain energy of the fixed cell, eV": 0.0, "atoms around the guest (x y z from it, Å)": "C 0.00 1.85 1.63; C 1.60 -0.92 1.63; C -1.60 -0.92 1.63; Ta 1.59 0.92 -2.17; Ta -1.59 0.92 -2.17; Ta 0.00 -1.84 -2.17; Ta 1.54 2.68 0.34; Ta 3.09 -0.01 0.34; Ta 1.55 -2.67 0.34; Ta -1.54 2.68 0.34; Ta -3.09 -0.01 0.34; Ta -1.55 -2.67 0.34; Ta 1.54 0.89 2.83; Ta 0.00 -1.78 2.83; Ta -1.54 0.89 2.83"}}, "on the C site": {"solution energy, eV": {"against pure C": {"r²SCAN": 9.6, "PBEsol": 9.16, "RPBE": 9.23, "optB86b-vdW": 9.13}, "Ta-rich": {"r²SCAN": 7.41, "PBEsol": 7.16, "RPBE": 7.25, "optB86b-vdW": 7.14}, "C-rich": {"r²SCAN": 9.6, "PBEsol": 9.16, "RPBE": 9.23, "optB86b-vdW": 9.13}}, "agreement": "r²SCAN, PBEsol, RPBE and optB86b-vdW put its value against pure C from 9.13 to 9.60 eV, a spread of 5% of r²SCAN's value.", "in r²SCAN": {"guest's nearest atoms' distances, Å": {"Ta": [2.5, 2.5, 2.5, 2.5, 2.5, 2.5], "C": [3.14, 3.14, 3.14, 3.14, 3.14, 3.14]}, "guest's Bader charge, e": -0.73, "guest's Bader volume, Å³": 18.2, "guest's moment, μB": 0.0, "relaxation volume, Å³": 21.0, "those distances in the perfect crystal, Å": {"Ta": [2.19, 2.19, 2.19, 2.19, 2.19, 2.19]}, "guest's distance from the site, Å": 0.0, "largest move of a host atom, Å": 0.31, "strain energy of the fixed cell, eV": 0.25, "atoms around the guest (x y z from it, Å)": "Ta 1.77 -1.02 1.43; Ta -1.77 -1.02 1.43; Ta 0.00 2.05 1.43; Ta 0.00 -2.05 -1.43; Ta -1.77 1.02 -1.43; Ta 1.77 1.02 -1.43; C -3.14 0.00 0.00; C -1.57 -2.72 0.00; C 3.14 0.00 0.00; C 1.57 -2.72 0.00; C -1.57 2.72 0.00; C 1.57 2.72 0.00"}}, "added, as an interstitial": {"solution energy, eV": {"r²SCAN": 9.09, "PBEsol": 8.25, "RPBE": 8.67, "optB86b-vdW": 8.36}, "agreement": "r²SCAN, PBEsol, RPBE and optB86b-vdW put it from 8.25 to 9.09 eV, a spread of 9% of r²SCAN's value.", "in r²SCAN": {"form": "The guest lies off the sites, 1.29 Å from the nearest. Empty or shared site: C (1.3 Å from the guest). An atom of C (3.6 Å from the guest) lies off the sites, 2.15 Å from an atom of Ta.", "guest's nearest atoms' distances, Å": {"Ta": [2.45, 2.45, 2.46, 3.0, 3.01, 3.01, 3.04, 3.06, 3.07]}, "guest's Bader charge, e": -0.86, "guest's Bader volume, Å³": 20.3, "guest's moment, μB": 0.0, "relaxation volume, Å³": 24.3, "atoms around the guest (x y z from it, Å)": "Ta 2.11 1.25 -0.10; Ta -0.04 -2.45 -0.10; Ta -2.14 1.21 -0.10; Ta 1.53 -0.89 -2.42; Ta -0.02 1.79 -2.42; Ta -1.57 -0.89 -2.41; Ta 1.55 -0.90 2.46; Ta -0.02 1.82 2.46; Ta -1.60 -0.90 2.46; C 3.17 0.01 1.29; C 1.57 -2.77 1.28; C 1.58 2.77 1.29; C -1.62 2.77 1.28; C -1.63 -2.77 1.29; C -3.22 0.00 1.29", "strain energy of the fixed cell, eV": 0.33}}}, "compared": {"Ta-rich": {"lowest of these sites": {"r²SCAN": "Ta site", "PBEsol": "Ta site", "RPBE": "Ta site", "optB86b-vdW": "Ta site"}, "each route's highest saddle over the guest on its lowest site, eV": {"as an interstitial": {"r²SCAN": 8.78, "PBEsol": 8.16, "RPBE": 8.2, "optB86b-vdW": 8.08}, "by Ta vacancies": {"r²SCAN": 8.01, "PBEsol": 7.78, "RPBE": 7.46, "optB86b-vdW": 7.63}}, "lowest of these routes": {"r²SCAN": "by Ta vacancies", "PBEsol": "by Ta vacancies", "RPBE": "by Ta vacancies", "optB86b-vdW": "by Ta vacancies"}}, "C-rich": {"lowest of these sites": {"r²SCAN": "Ta site", "PBEsol": "Ta site", "RPBE": "Ta site", "optB86b-vdW": "Ta site"}, "each route's highest saddle over the guest on its lowest site, eV": {"as an interstitial": {"r²SCAN": 9.88, "PBEsol": 9.16, "RPBE": 9.19, "optB86b-vdW": 9.07}, "by Ta vacancies": {"r²SCAN": 6.92, "PBEsol": 6.78, "RPBE": 6.46, "optB86b-vdW": 6.63}}, "lowest of these routes": {"r²SCAN": "by Ta vacancies", "PBEsol": "by Ta vacancies", "RPBE": "by Ta vacancies", "optB86b-vdW": "by Ta vacancies"}}}, "notes_on_the_results": {"doubts": ["The route by Ta vacancies has doubts, which its own record lists."]}, "run_times": ["r²SCAN relaxation of the perfect supercell, in our DFT code (108 atoms): 64 s on 16 vCPUs (AMD EPYC).", "r²SCAN single points at the full cutoff, on the fine mesh with a search for lower electronic states, and on the coarse mesh, in our DFT code (108 atoms): 641 s on 16 vCPUs (AMD EPYC).", "single points in PBEsol, RPBE, optB86b-vdW, in our DFT code (108 atoms): 114 s on 8 vCPUs (AMD EPYC).", "relaxations of a reference crystal or molecule in each functional, in our DFT code, 8 runs (1 to 8 atoms): 4 to 49 s each on 8 vCPUs (AMD EPYC).", "a search for single sites' forms with the learned potential PET-OMat-S 1.0, which only proposes structures, 2 runs (108 atoms): 36 to 81 s each on 4 vCPUs (Intel Xeon).", "r²SCAN relaxations of one site, in our DFT code, 2 runs (108 atoms): 112 to 224 s each on 8 vCPUs (Intel Xeon).", "r²SCAN single points at the full cutoff, on the fine mesh with a search for lower electronic states, and on the coarse mesh, in our DFT code, 7 runs (108 to 109 atoms): 29 to 48 s each on one H100.", "single points in PBEsol, RPBE, optB86b-vdW, in our DFT code, 3 runs (108 to 109 atoms): 13 to 34 s each on one H100.", "a search for forms and paths with the learned potential PET-OMat-S 1.0, which only proposes structures, 2 runs (109 atoms): 1,090 to 1,764 s each on 8 vCPUs (AMD EPYC, Intel Xeon).", "a stretch of the search for the lowest path, which is many r²SCAN relaxations and elastic bands, in our DFT code (109 atoms): 227 s on one H100."]}